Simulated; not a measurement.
{"formula": "MgSnGeCl6", "space_group": "P4_2nm", "property": "orbital make-up of the electronic states", "method": {"name": "r²SCAN+rVV10, with Löwdin's projections of the states", "program": "our DFT code", "known_error": "In our tests on 61 crystals, our DFT code and VASP agreed within 0.05 eV on a centre and 1 point on a share nine times in ten, but another choice of orbitals often changes a share by 10 to 60% of itself, and typically moves a centre by 0.1 eV, or by 0.3 for an early metal's d and 0.7 for a metal's p."}, "notes": ["Our DFT code projects the states on free atoms' orbitals, made orthogonal by Löwdin's method, and our own script averages over energy, so counts and shares are approximate.", "A shell's centre is the mean energy of the middle 80% of its filled states, over all its element's atoms, and its marks are the means around their 10% and 90% points. Its count includes its share of the bonds, so a formally empty shell has one too.", "Energies are from the valence-band top, and states are counted down to −17 eV. A shell may have gaps between its marks, so its centre is a mean and needn't be a level. Weight in a distant band can pull a mark far out, and the centre too.", "The shares of the highest filled and the lowest empty state are means over any states that are degenerate with them. Those within 0.3 eV can differ, since a flatter band nearby can outweigh that state.", "The rest of the states lies in shells that aren't named, such as most elements' outer s, or in no orbital, as between the atoms. Most metals' empty p shells aren't projected on, so their neighbours' counts and shares take in part of that weight.", "These states are calculated without spin–orbit coupling, which would split Sn 5p.", "The remaining notes are on the crystal's structure and ground state.", "The gap of a halide in r²SCAN+rVV10 is typically 25 to 35% too narrow, by our tests."], "values": {"filled_shells": {"Sn 5s": {"electrons_per_atom": 2.0, "centre_eV": -4.65, "lower_mark_eV": -7.8, "upper_mark_eV": -0.4}, "Sn 5p": {"electrons_per_atom": 1.3, "centre_eV": null, "lower_mark_eV": null, "upper_mark_eV": -2.7}, "Ge 4s": {"electrons_per_atom": 2.0, "centre_eV": -6.16, "lower_mark_eV": -9.5, "upper_mark_eV": -0.9}, "Ge 4p": {"electrons_per_atom": 1.4, "centre_eV": null, "lower_mark_eV": null, "upper_mark_eV": -3.0}, "Cl 3p": {"electrons_per_atom": 5.5, "centre_eV": -2.97, "lower_mark_eV": -4.8, "upper_mark_eV": -1.5}}, "shares_within_0.3_eV_of_the_valence_band_top_percent": {"Cl 3p": 63, "Sn 5s": 26, "Ge 4s": 8, "Ge 4p": 1, "the rest": 2}, "shares_within_0.3_eV_of_the_conduction_band_bottom_percent": {"Ge 4p": 43, "Sn 5p": 27, "Cl 3p": 10, "the rest": 20}, "shares_of_the_highest_filled_state_percent": {"Cl 3p": 63, "Sn 5s": 22, "Ge 4s": 12, "Ge 4p": 1, "the rest": 1}, "shares_of_the_lowest_empty_state_percent": {"Ge 4p": 41, "Sn 5p": 29, "Cl 3p": 8, "the rest": 22}}, "structure": {"cell": {"a": 6.301, "c": 11.849}, "sites": [["Mg", "2a", 0, 0, 0], ["Sn", "2a", 0, 0, 0.3335], ["Ge", "2a", 0, 0, 0.6683], ["Cl", "4c", 0.1832, 0.1832, 0.8366], ["Cl", "4c", 0.1992, 0.1992, 0.1517], ["Cl", "4c", 0.2207, 0.2207, 0.5059]], "relaxed_in": "r²SCAN+rVV10", "starting_structure": "a calculated one from the Alexandria database"}, "ground_state": {"method": "r²SCAN+rVV10", "program": "our DFT code", "energy_above_hull_meV_per_atom": 83, "magnetic_order": "none"}, "notes_on_the_results": {"notes": ["Part of Sn 5p lies far down, among the s bands, which pull its lower mark down to −15.3 eV, and can pull its centre too, which comes out at −5.60 eV, so neither is given as a value.", "Part of Ge 4p lies far down, among the s bands, which pull its lower mark down to −15.3 eV, and can pull its centre too, which comes out at −5.66 eV, so neither is given as a value."]}, "run_times": {"this_property": ["Our DFT code, r²SCAN+rVV10 single point with density of states (18 atoms, 48 k-points, 405-point k-mesh for the density of states): 20 s on 16 vCPUs (AMD EPYC)."]}}